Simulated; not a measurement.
{"formula": "Pd5BiSe", "space_group": "P4/mmm", "property": "optical response and colour of a metal", "method": {"name": "r²SCAN", "program": "dft", "known_error": "In our tests on 21 metals, its reflectance near 633 nm missed the measured one by 4 percentage points in the median, but by 19 to 28 in copper, TiN and AuAl₂, and in an earlier test by 38 in VN."}, "notes": ["The spectrum is that of independent particles, without local fields or spin–orbit coupling. The free electrons' damping isn't calculated, but taken as 0.1 eV. The transitions between bands are smeared by 0.1 eV, and their lifetimes, which would smooth peaks and dips, are left out.", "A reflectance is a flat surface's at normal incidence, and the colour is that of its mirror reflection in daylight. They and ε are means over polarisations. The film is free-standing and has that mean ε, and the sunlight is AM1.5G. The sphere is far smaller than the wavelength, and a value for a range is a mean over photon energy.", "The lowest plasmon is taken as the first energy at which ε₁ rises through zero with an ε₂ under 2, or under 5 if that zero is sharp. The strongest peak of energy loss can lie far higher. Over 8 eV ε₁ often grazes zero, so the plasmon can be many eV wide, and another zero could have counted. Its energy hasn't been tested against measurement."], "structure": {"cell": {"a": 4.168, "c": 7.034}, "sites": [["Pd", "1a", 0, 0, 0], ["Pd", "4i", 0, 0.5, 0.2883], ["Bi", "1c", 0.5, 0.5, 0], ["Se", "1b", 0, 0, 0.5]], "relaxed_in": "r²SCAN", "starting_structure": "a calculated one from the Alexandria database"}, "values": {"unscreened_plasma_energy_of_free_electrons_eV": 4.23, "least_unscreened_plasma_energy_over_polarisations_eV": 3.99, "polarisation_of_plasmon_and_onset": "none, as they are those of the mean ε", "lowest_plasmon_eV": 18.37, "interband_onset_eV": null, "reflectance_percent": {"450 nm": 54, "550 nm": 57, "633 nm": 57, "650 nm": 58}, "permittivity_at_633_nm": {"ε1": -2.7, "ε2": 22}, "interband_ε2": {"0.5 eV": 32, "0.75 eV": 26, "1 eV": 27, "1.25 eV": 30, "1.5 eV": 33, "2 eV": 21, "3 eV": 13, "5 eV": 5.9}, "plasmonic_quality_−ε1/ε2_at_633_nm": 0.12, "colour_CIELAB": {"L*": 80, "a*": 1, "b*": 3, "C*": 3}, "sunlight_absorbed_by_an_opaque_piece_percent": 42, "daylight_through_a_10_nm_film_percent": 23, "width_of_hyperbolic_range_eV": 0.0, "absorption_of_a_small_sphere_in_water_um2_per_um3": {"400 to 700 nm": 16, "700 to 1350 nm": 4.7}, "mean_interband_ε2_from_800_to_2500_nm": 29}, "ground_state": {"method": "r²SCAN", "program": "dft", "energy_above_hull_meV_per_atom": 47, "magnetic_order": "none"}, "notes_on_the_results": {"notes": ["The free electrons' plasma energy is 4.23 eV (4.3 across c and 4.0 along c). The mean ε₁ first rises through zero at 0.88 eV, but with an ε₂ of 26 that is too damped to count as a plasmon. The lowest zero that is sharp, or has little loss, is the plasmon at 18.37 eV.", "Up to 8 eV, the mean ε₂ of the transitions between bands has a local peak of 32 at 1.4 eV. It is already over 1 at 0.3 eV, the lowest energy that is looked at, so no onset is given. A clear window, in which it stays under 1 just above the plasmon, is looked for only where the plasmon lies under 5 eV.", "At 633 nm, by axis, ε is 0.27 + 20i across c and −8.5 + 25i along c. Depending on the polarisation, it reflects 54% across c and 64% along c, a contrast of 10 points.", "The absorption of a small sphere of it in water has no strong, clear peak between 0.5 and 5 eV, but rises to 67 μm² per μm³ by 5 eV. The sphere's plasmon needs ε₁ near −3.5 and a small ε₂.", "From 4.95 eV to 5.74 eV, ε₁ is negative for one polarisation and positive for another, and that is the widest of several such stretches. But to count as hyperbolic it has to be larger in size than ε₂ in both, and no such range is 0.05 eV wide. Within that stretch it comes nearest at 5.32 eV, where ε is 0.66 + 5.6i across c and −0.79 + 6.5i along c."]}, "run_times": {"this_property": ["r²SCAN single point with independent-particle optics (7 atoms, 486 k-points, 125 bands, k·p interpolation between the k-points): 2.1 min on 4 vCPUs (Intel Xeon)."]}}